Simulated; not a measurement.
{"formula": "Y5Te4Se", "space_group": "I4/mmm", "property": "plasma frequency and Fermi velocity", "method": {"name": "r²SCAN+rVV10", "program": "The DFT code and BoltzTraP2 26.3.1", "known_error": "In our tests on 28 metals, its plasma frequencies missed the measured ones by 13% in the median and were mostly too high, most of all in the magnets Fe and FeSn, at 1.7 and 2.6 times the measured."}, "notes": ["BoltzTraP2 interpolated the bands from 513 irreducible k-points. The sums over the Fermi surface are at 300 K, without spin–orbit coupling. The plasma frequency is Drude's, unscreened. All electrons are taken to have one mean free path λ, which isn't calculated. Correlations that make electrons heavier are left out."], "structure": {"cell": {"a": 4.227, "c": 31.311}, "sites": [["Y", "2a", 0, 0, 0], ["Y", "4e", 0, 0, 0.2116], ["Y", "4e", 0, 0, 0.4125], ["Te", "4e", 0, 0, 0.1018], ["Te", "4e", 0, 0, 0.3098], ["Se", "2b", 0, 0, 0.5]], "relaxed_in": "r²SCAN+rVV10", "starting_structure": "a calculated one from the Alexandria database"}, "values": {"plasma_frequency_eV": 3.78, "rms_fermi_velocity_1e5_m_per_s": 5.76, "resistivity_times_mean_free_path_1e-16_ohm_m2": 21.9, "lowest_plasma_frequency_eV": 1.18, "highest_plasma_frequency_eV": 4.55, "resistivity_times_mean_free_path_along_best_axis_1e-16_ohm_m2": 15.3, "resistivity_times_mean_free_path_along_worst_axis_1e-16_ohm_m2": 154}, "ground_state": {"method": "r²SCAN+rVV10", "program": "dft", "energy_above_hull_meV_per_atom": 48, "magnetic_order": "none"}, "notes_on_the_results": {"notes": ["The plasma frequency is 4.55 eV in the ab plane and 1.18 along c, with a root mean square of 3.78. On their own k-mesh, these sums have 0.46 states per eV and atom at the Fermi level.", "The resistivity times λ is 15.3 × 10⁻¹⁶ Ω m² in the ab plane and 154 along c, with a harmonic mean of 21.9."]}, "run_times": {"this_property": ["r²SCAN+rVV10 single point with band energies, 7 runs (10 atoms, 243 k-points): from 9 s (bands at 35 k-points) to 24 s (bands at 320 k-points) on 16 vCPUs (AMD EPYC), summing to 2.0 min.", "BoltzTraP2, band interpolation and Boltzmann transport, 4 runs (10 atoms, 7 bands): from 4 s (35 irreducible k-points) to 5 s (513 irreducible k-points) on 4 vCPUs (AMD EPYC), summing to 17 s.", "Together these used 33 vCPU-minutes."]}}